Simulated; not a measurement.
{"film": "amorphous HfO₂", "guest": "Ga", "charge": "+3", "method": "Plane-wave PAW DFT in our DFT code, at Γ, in fixed periodic cells with one added atom of the guest. Many starts were proposed by a learned potential, and r²SCAN found every structure here, with a cutoff of 330 eV, coarse grids and a held total spin. Energies are single points at those structures, with a free spin and the program's search for lower electronic states, in r²SCAN, r²SCAN+rVV10 and PBEsol at 570 eV, and in HSE06 and DD-PBE0 at 510 eV. (The cutoffs are smooth, and the program's warnings quote their upper ends, 10% higher.) Another method may prefer another site, spin or path than r²SCAN's. DD-PBE0 is PBE0 with 1/ε∞ of exact exchange, here 0.23. A full shell with a wide gap was tested for a magnetic state only in r²SCAN. There is no spin–orbit coupling, and no thermal or zero-point term. A cell's highest filled and lowest empty Kohn–Sham levels are given where they lie at the guest, shifted for its images, which can put them outside the gap.", "cells": "The film is modelled by 6 periodic cells, with no surface, which were chosen from 12 for a low energy and a wide gap. First the learned potential PET-MAD-S 1.6 quenched them from the melt at a median rate of about 70 K/ps, with springs to keep hot anions from pairing. r²SCAN, in an earlier build of our DFT code, then aged each by keeping whichever of over 100 local disturbances lowered it, and r²SCAN+rVV10 relaxed it to zero stress. This record uses 4 of them.", "check_against_measurements": "This film and charge haven't been checked. In the method's main check, which it missed, singly charged ions' barriers in SiO₂ and As₂Se₃ were about a quarter too low. Six looser comparisons were from 56% too low to 31% too high, and four disputed or doubtful measurements were missed by factors of 2 to 9.", "known_errors": "Cells' barriers scatter by a median 21% of their mean. A missed chain leaves a barrier too high, and a missed site too low. Searched twice as hard from another seed, 11 barriers under 2.8 eV moved by a mean of 7% (37% at worst). Higher ones are usually too high: 11 moved by a mean of 12% (39% at worst), mostly downwards. The RPA, at r²SCAN's structures, differed from 113 full shells' barriers by a mean of 4%, and VASP's r²SCAN from 14 barriers by 1%. In cells four times as large, 9 barriers at charge +1 moved by a mean of 1.4%, and 3 other saddles weren't found again. Real films have rarer and deeper traps, and other defects, than a few small cells do.", "film_alone": {"atoms_in_a_cell": {"Hf": 36, "O": 72}, "density_g_per_cm3": 9.71, "r²SCAN_permittivity_at_Γ_as_a_median_of_three_cells": {"static": 19.0, "optical": 4.43}, "gap_at_Γ_eV": {"r²SCAN": 4.46, "r²SCAN+rVV10": 4.43, "PBEsol": 3.91, "HSE06": 5.57, "DD-PBE0": 6.14}}, "definitions": "A cell's barrier is the highest top on the lowest chain of hops found that takes the guest from its lowest site to a site at least 10 Å away, and counts from the lowest site. The search, in r²SCAN, pulled the guest from the low sites in many directions, ran elastic bands between some of them, converged the saddles that mattered, and relaxed to both sides of each. The other methods were run only at the first site and r²SCAN's one or two highest tops, so they can miss their own highest. It's that atom's own barrier, with no field and no other defect. The charge is the whole cell's, and the barrier has no correction for its images. The film's strain energy is that of its atoms as they stand, with the guest taken away, over the untouched film. Its lasting change compares the last site with the first, each emptied and relaxed. Two of the film's atoms count as bonded up to 0.33 Å over their covalent radii's sum, unless both are Si, Ge, B or P and they share two or more N, O or C neighbours. A bond is listed as broken or made only if their distance also changes by over 0.5 Å, and a metal's contacts with metals, Si or Ge aren't listed.", "this_charge's_mean_energy_over_the_stablest_at_mid-gap_eV": {"r²SCAN": 0.0, "HSE06": 0.0}, "methods_spread_percent_of_r²SCAN's": 7, "methods_agree_on_the_cells'_order": true, "rates": {"about": "log₁₀ of the rate a second of such a move, from each method's mean barrier, with an assumed prefactor of 10¹³ a second, no field, and the film and the charge unchanged. An error of 0.2 eV is 1.5 powers of ten at 400 °C.", "100 °C": {"r²SCAN": -37.2, "r²SCAN+rVV10": -37.5, "PBEsol": -34.0, "HSE06": -37.2, "DD-PBE0": -37.5, "r²SCAN's_slowest_and_fastest_cells": [-47.4, -27.8]}, "400 °C": {"r²SCAN": -14.9, "r²SCAN+rVV10": -15.0, "PBEsol": -13.1, "HSE06": -14.9, "DD-PBE0": -15.0, "r²SCAN's_slowest_and_fastest_cells": [-20.5, -9.6]}}, "by_cell": {"cell 1": {"search": "9 paths that a learned potential proposed, 590 pulls and 47 bands met 144 sites and 48 converged saddles, in 17,606 force calls, of which the last 4,916 gained little or nothing.", "r²SCAN": {"first_site": {"film's_bonds_changed": "none", "neighbours_Å": "O 1.84, O 1.90, O 1.92, O 1.93, O 2.04, O 2.10", "guest's_Bader_charge_e": 1.99, "cell's_moment_μB": 0, "film's_strain_energy_eV": 4.13, "atoms_within_3.6_Å_of_the_guest_xyz": "O -0.35 -1.60 -0.84; O -1.79 0.59 0.19; O 0.43 1.78 0.56; O 1.73 -0.66 0.55; O 0.99 0.49 -1.71; O -0.37 -1.00 1.81; Hf 0.64 2.48 -1.46; Hf 1.14 -2.71 0.28; Hf 1.50 -0.27 2.58; Hf -1.20 2.08 1.87; Hf -2.38 -0.94 1.68; Hf 0.46 -1.22 -2.82; Hf 3.15 0.04 -0.93; O 2.26 -1.73 -1.69; O 0.16 1.26 3.18; O 2.69 2.12 -0.65; O -1.21 2.45 -2.31"}, "highest_top": {"distance_from_the_lowest_site_Å": 7.0, "film's_bonds_changed_since_then": {"broken": {"Hf–O": 10}, "made": {"Hf–O": 6}}, "neighbours_Å": "O 1.80, O 1.82, O 1.84, O 1.97, O 2.37", "guest's_Bader_charge_e": 1.9, "cell's_moment_μB": 0, "film's_strain_energy_eV": 8.03, "atoms_within_3.6_Å_of_the_guest_xyz": "O -0.96 -1.45 0.46; O 1.74 0.46 -0.23; O -1.04 1.52 0.00; O 0.01 -0.74 -1.83; O -0.34 0.41 2.31; Hf -0.07 2.31 1.60; Hf 0.05 -2.70 -0.82; Hf 1.62 0.34 -2.41; Hf -2.68 1.10 -1.13; O 2.04 -1.83 1.48; Hf -1.84 -1.10 2.32; O -2.54 -0.81 -1.75; O 1.97 -2.18 -1.44; O 0.55 2.05 -2.52; O 1.06 3.31 -0.18; Hf 2.77 2.18 0.27; O 1.91 2.08 2.14"}, "hops": [{"top_eV": 2.67, "neighbours_at_the_top_Å": "O 1.78, O 1.79, O 1.86, O 2.18, O 2.24", "next_site_eV": 1.91, "neighbours_there_Å": "O 1.84, O 1.89, O 1.90, O 1.91, O 1.96", "guest_moves_Å": 2.4, "film's_largest_move_Å": 1.2, "lesser_sites_passed": 2}, {"top_eV": 2.36, "neighbours_at_the_top_Å": "O 1.85, O 1.90, O 1.92, O 1.93, O 1.95", "next_site_eV": 1.33, "neighbours_there_Å": "O 1.79, O 1.81, O 1.86, O 1.94", "guest_moves_Å": 1.5, "film's_largest_move_Å": 1.7, "lesser_sites_passed": 2}, {"top_eV": 2.53, "top_is": "the highest point of a pull or a band, as no saddle converged", "neighbours_at_the_top_Å": "O 1.84, O 1.87, O 1.95, O 1.95", "next_site_eV": 1.32, "neighbours_there_Å": "O 1.83, O 1.84, O 1.84, O 1.84", "guest_moves_Å": 2.6, "film's_largest_move_Å": 1.9, "lesser_sites_passed": 3}, {"top_eV": 3.02, "neighbours_at_the_top_Å": "O 1.80, O 1.82, O 1.84, O 1.97, O 2.37", "next_site_eV": 0.86, "neighbours_there_Å": "O 1.75, O 1.83, O 1.83, O 1.89", "guest_moves_Å": 3.8, "film's_largest_move_Å": 1.3, "lesser_sites_passed": 3}, {"top_eV": 1.7, "neighbours_at_the_top_Å": "O 1.76, O 1.76, O 1.92, O 2.19, O 2.21", "next_site_eV": 0.05, "neighbours_there_Å": "O 1.77, O 1.84, O 1.85, O 1.86", "guest_moves_Å": 2.0, "film's_largest_move_Å": 1.0, "lesser_sites_passed": 1}, {"top_eV": 1.94, "neighbours_at_the_top_Å": "O 1.91, O 1.92, O 1.95, O 1.99, O 2.01", "next_site_eV": 1.81, "neighbours_there_Å": "O 1.88, O 1.91, O 1.93, O 1.94, O 2.17", "guest_moves_Å": 2.6, "film's_largest_move_Å": 0.3, "lesser_sites_passed": 1}], "film's_bonds_changed_at_the_end": "none", "lasting_change_in_the_film_eV": 0.0}}, "cell 2": {"search": "6 paths that a learned potential proposed, 402 pulls and 11 bands met 185 sites and 45 converged saddles, in 16,547 force calls, of which the last 4,822 gained little or nothing.", "r²SCAN": {"lowest_site": {"film's_bonds_changed": {"broken": {"Hf–O": 22}, "made": {"Hf–O": 26}}, "neighbours_Å": "O 1.87, O 1.89, O 2.00, O 2.01, O 2.19", "guest's_Bader_charge_e": 1.96, "cell's_moment_μB": 0, "film's_strain_energy_eV": 4.31, "atoms_within_3.6_Å_of_the_guest_xyz": "O -0.79 -1.69 0.10; O -0.36 0.73 1.70; O 0.50 0.10 -1.93; O -1.43 1.03 -0.98; O 2.18 0.14 -0.13; O 0.77 2.49 -0.08; Hf 0.25 2.21 -1.99; O 1.86 -2.40 -0.61; Hf 2.22 -0.99 -2.05; Hf -2.80 -1.48 -0.43; O -1.69 -1.94 -2.15; Hf 0.30 2.80 1.89; O -3.25 -0.18 1.22; O 2.47 -0.58 2.43; Hf -0.09 -3.37 -1.24"}, "highest_top": {"distance_from_the_lowest_site_Å": 7.1, "film's_bonds_changed_since_then": {"broken": {"Hf–O": 17}, "made": {"Hf–O": 14}}, "neighbours_Å": "O 1.78, O 1.83, O 1.91, O 2.05", "guest's_Bader_charge_e": 1.88, "cell's_moment_μB": 0, "film's_strain_energy_eV": 6.11, "atoms_within_3.6_Å_of_the_guest_xyz": "O 0.63 0.50 -1.59; O -1.38 0.36 1.15; O 0.69 -1.43 1.06; O -0.69 -1.64 -1.01; O 0.43 1.76 1.74; Hf -1.40 -2.04 0.92; Hf 1.14 -1.50 -2.17; O -1.13 2.48 -1.07; O 2.81 -0.93 -0.79; Hf -1.24 2.73 0.91; Hf 0.99 2.55 -1.56; O 2.52 1.91 -0.21; O -3.22 0.07 -0.51; Hf -0.58 0.66 3.25; O -0.97 -1.44 3.03"}, "hops": [{"top_eV": 3.59, "neighbours_at_the_top_Å": "O 1.74, O 1.77, O 1.88, O 2.34, O 2.41", "next_site_eV": 1.98, "neighbours_there_Å": "O 1.83, O 1.90, O 1.91, O 1.91, O 2.24", "guest_moves_Å": 3.9, "film's_largest_move_Å": 2.7, "lesser_sites_passed": 6}, {"top_eV": 3.68, "neighbours_at_the_top_Å": "O 1.76, O 1.78, O 1.92, O 2.00, O 2.37", "next_site_eV": 1.3, "neighbours_there_Å": "O 1.84, O 1.90, O 1.95, O 1.97, O 2.02", "guest_moves_Å": 3.7, "film's_largest_move_Å": 1.0}, {"top_eV": 3.86, "neighbours_at_the_top_Å": "O 1.78, O 1.83, O 1.91, O 2.05", "next_site_eV": 3.2, "neighbours_there_Å": "O 1.82, O 1.85, O 1.88, O 2.00", "guest_moves_Å": 2.3, "film's_largest_move_Å": 0.8}, {"top_eV": 3.71, "neighbours_at_the_top_Å": "O 1.88, O 1.88, O 1.97, O 2.02", "next_site_eV": 0.86, "neighbours_there_Å": "O 1.81, O 1.87, O 1.88, O 2.02, O 2.07", "guest_moves_Å": 4.1, "film's_largest_move_Å": 1.0, "lesser_sites_passed": 4}, {"top_eV": 1.38, "neighbours_at_the_top_Å": "O 1.81, O 1.86, O 1.87, O 1.98, O 2.21", "next_site_eV": 0.63, "neighbours_there_Å": "O 1.78, O 1.80, O 1.81, O 1.93", "guest_moves_Å": 0.8, "film's_largest_move_Å": 1.5, "lesser_sites_passed": 1}, {"top_eV": 3.06, "neighbours_at_the_top_Å": "O 1.81, O 1.83, O 1.93, O 1.96", "next_site_eV": 3.04, "neighbours_there_Å": "O 1.81, O 1.83, O 1.91, O 1.94", "guest_moves_Å": 1.1, "film's_largest_move_Å": 1.2}], "film's_bonds_changed_at_the_end": {"broken": {"Hf–O": 17}, "made": {"Hf–O": 15}}, "lasting_change_in_the_film_eV": 1.3}}, "cell 3": {"search": "7 paths that a learned potential proposed, 165 pulls and 11 bands met 115 sites and 33 converged saddles, in 8,920 force calls, of which the last 4,907 gained little or nothing.", "r²SCAN": {"lowest_site": {"film's_bonds_changed": {"broken": {"Hf–O": 1}}, "neighbours_Å": "O 1.86, O 1.92, O 1.94, O 1.98, O 2.06", "guest's_Bader_charge_e": 1.96, "cell's_moment_μB": 0, "film's_strain_energy_eV": 4.8, "atoms_within_3.6_Å_of_the_guest_xyz": "O 0.71 -1.28 -1.15; O -0.81 0.95 -1.47; O 0.72 -0.03 1.80; O 1.33 1.45 -0.29; O -1.83 -0.06 0.95; Hf 0.20 -0.11 -2.97; Hf -0.04 2.93 -1.16; Hf -0.99 -0.61 2.95; Hf 1.74 2.04 1.74; O -1.39 -2.32 1.92; O 3.13 -1.21 0.45; Hf -2.75 -2.02 0.30; O -1.43 -3.03 -0.87; O 2.35 -0.09 -2.64; O 0.27 3.44 0.84"}, "highest_top": {"distance_from_the_lowest_site_Å": 2.2, "film's_bonds_changed_since_then": {"broken": {"Hf–O": 3}, "made": {"Hf–O": 3}}, "neighbours_Å": "O 1.79, O 1.82, O 1.87, O 1.90, O 2.37", "guest's_Bader_charge_e": 1.92, "cell's_moment_μB": 0, "film's_strain_energy_eV": 7.59, "atoms_within_3.6_Å_of_the_guest_xyz": "O 1.62 -0.31 -0.67; O -1.75 0.51 0.12; O 0.39 1.16 1.41; O -0.32 -1.84 0.35; O 0.37 2.21 -0.76; O -0.37 -1.05 -2.28; Hf -2.13 -1.36 -0.67; Hf 2.29 1.53 0.27; Hf -1.20 2.50 0.63; Hf 1.68 -2.41 0.53; O 1.92 -1.49 2.27; Hf 1.75 -1.38 -2.59; O -2.92 -0.02 -2.08"}, "hops": [{"top_eV": 3.51, "neighbours_at_the_top_Å": "O 1.79, O 1.82, O 1.87, O 1.90, O 2.37", "next_site_eV": 1.7, "neighbours_there_Å": "O 1.82, O 1.86, O 1.86, O 1.95", "guest_moves_Å": 3.9, "film's_largest_move_Å": 1.7, "lesser_sites_passed": 1}, {"top_eV": 1.98, "neighbours_at_the_top_Å": "O 1.82, O 1.84, O 1.86, O 2.00", "next_site_eV": 1.54, "neighbours_there_Å": "O 1.81, O 1.83, O 1.86, O 2.09", "guest_moves_Å": 0.1, "film's_largest_move_Å": 1.1}, {"top_eV": 2.07, "neighbours_at_the_top_Å": "O 1.84, O 1.93, O 1.95, O 2.18", "next_site_eV": 0.16, "neighbours_there_Å": "O 1.82, O 1.89, O 1.99, O 2.07, O 2.17", "guest_moves_Å": 0.9, "film's_largest_move_Å": 1.8, "lesser_sites_passed": 1}, {"top_eV": 1.18, "neighbours_at_the_top_Å": "O 1.78, O 1.83, O 1.90", "next_site_eV": 0.86, "neighbours_there_Å": "O 1.79, O 1.83, O 1.86", "guest_moves_Å": 1.9, "film's_largest_move_Å": 1.7, "lesser_sites_passed": 5}, {"top_eV": 2.38, "neighbours_at_the_top_Å": "O 1.77, O 1.80, O 1.96, O 1.97", "next_site_eV": 1.34, "neighbours_there_Å": "O 1.85, O 1.89, O 1.90, O 1.91, O 2.03", "guest_moves_Å": 2.9, "film's_largest_move_Å": 0.7, "lesser_sites_passed": 1}, {"top_eV": 2.78, "neighbours_at_the_top_Å": "O 1.92, O 1.92, O 1.92, O 1.93", "next_site_eV": 0.0, "neighbours_there_Å": "O 1.86, O 1.92, O 1.94, O 1.98, O 2.06", "guest_moves_Å": 3.8, "film's_largest_move_Å": 1.0}], "film's_bonds_changed_at_the_end": "none", "lasting_change_in_the_film_eV": 0.0}}, "cell 4": {"search": "8 paths that a learned potential proposed, 180 pulls and 7 bands met 167 sites and 35 converged saddles, in 10,727 force calls, of which the last 4,649 gained little or nothing.", "r²SCAN": {"lowest_site": {"film's_bonds_changed": {"broken": {"Hf–O": 23}, "made": {"Hf–O": 27}}, "neighbours_Å": "O 1.82, O 1.87, O 1.88, O 1.90", "guest's_Bader_charge_e": 1.94, "cell's_moment_μB": 0, "film's_strain_energy_eV": 4.63, "atoms_within_3.6_Å_of_the_guest_xyz": "O -1.55 -0.91 -0.29; O 1.52 0.69 -0.83; O -0.59 1.77 0.24; O 0.97 -0.86 1.39; O 1.76 -1.79 -1.60; Hf 1.31 2.72 -0.35; O -1.51 1.04 -2.48; Hf 2.85 -1.34 0.25; O 0.72 1.94 2.46; Hf -3.14 -0.11 1.13; Hf -2.44 -0.79 -2.24; O -2.16 1.15 2.44; Hf -1.90 2.63 -1.26; Hf 0.00 -2.02 2.83; O -3.39 0.77 -0.74; O -2.06 -1.57 2.45"}, "highest_top": {"distance_from_the_lowest_site_Å": 0.5, "film's_bonds_changed_since_then": {"broken": {"Hf–O": 17}, "made": {"Hf–O": 12}}, "neighbours_Å": "O 1.73, O 1.79, O 1.88, O 1.94, O 2.40", "guest's_Bader_charge_e": 1.92, "cell's_moment_μB": 0, "film's_strain_energy_eV": 7.91, "atoms_within_3.6_Å_of_the_guest_xyz": "O 1.44 0.82 -0.49; O -0.19 -0.87 1.56; O -1.39 -0.86 -0.93; O -0.96 1.69 0.05; O 1.30 -1.58 -1.25; Hf -2.60 -0.49 0.62; Hf 2.51 -1.24 0.49; Hf 0.84 2.81 -0.22; O 0.08 1.95 2.54; Hf 2.40 -0.01 -2.28; O 2.59 -0.12 2.23; O 0.98 0.90 -3.27; O -2.90 1.10 1.83"}, "hops": [{"top_eV": 4.47, "top_is": "the highest point of a pull or a band, as no saddle converged", "neighbours_at_the_top_Å": "O 1.73, O 1.79, O 1.88, O 1.94, O 2.40", "next_site_eV": 0.43, "neighbours_there_Å": "O 1.80, O 1.85, O 1.89, O 2.02, O 2.04", "guest_moves_Å": 2.7, "film's_largest_move_Å": 1.9}, {"top_eV": 4.38, "neighbours_at_the_top_Å": "O 1.81, O 1.87, O 1.93, O 1.95, O 2.02", "next_site_eV": 0.91, "neighbours_there_Å": "O 1.82, O 1.89, O 1.93, O 1.94, O 2.01", "guest_moves_Å": 3.4, "film's_largest_move_Å": 2.6, "lesser_sites_passed": 4}, {"top_eV": 2.84, "neighbours_at_the_top_Å": "O 1.77, O 1.85, O 1.86, O 1.89, O 2.23", "next_site_eV": 1.21, "neighbours_there_Å": "O 1.83, O 1.85, O 1.88, O 1.94, O 2.06", "guest_moves_Å": 1.8, "film's_largest_move_Å": 2.3, "lesser_sites_passed": 4}, {"top_eV": 3.11, "neighbours_at_the_top_Å": "O 1.87, O 1.88, O 1.88, O 2.15, O 2.15", "next_site_eV": 2.0, "neighbours_there_Å": "O 1.88, O 1.89, O 1.90, O 2.03, O 2.04", "guest_moves_Å": 3.7, "film's_largest_move_Å": 0.9, "lesser_sites_passed": 6}, {"top_eV": 3.65, "top_is": "the highest point of a pull or a band, as no saddle converged", "neighbours_at_the_top_Å": "O 1.84, O 1.88, O 1.89, O 2.06, O 2.46", "next_site_eV": 1.74, "neighbours_there_Å": "O 1.85, O 1.86, O 1.86, O 1.88", "guest_moves_Å": 3.8, "film's_largest_move_Å": 1.1, "lesser_sites_passed": 4}, {"top_eV": 2.7, "neighbours_at_the_top_Å": "O 1.77, O 1.78, O 1.79", "next_site_eV": 1.61, "neighbours_there_Å": "O 1.86, O 1.98, O 1.98, O 2.03, O 2.11, O 2.13", "guest_moves_Å": 3.7, "film's_largest_move_Å": 1.1, "lesser_sites_passed": 5}], "film's_bonds_changed_at_the_end": {"broken": {"Hf–O": 27}, "made": {"Hf–O": 25}}, "lasting_change_in_the_film_eV": -0.11}}}, "doubts": ["Some of these results are doubtful; see the notes after them."], "notes_on_the_results": {"doubts": ["In cell 2 the guest leaves the film damaged, so a lower way probably exists, which may be a collective one.", "The highest top in cell 4 is the highest point of a pull or a band, as no saddle converged, so it's rough, and more often too high than too low."]}, "run_times": ["further relaxations at one charge, in r²SCAN at the searches' cutoff, in our DFT code, 4 runs (109 atoms): 74 to 91 s each on one H100.", "a stretch of the search for hops, in r²SCAN at the searches' cutoff, in our DFT code, 13 runs (109 atoms): 380 to 1,660 s each on one H100.", "searches for saddles and their ends with a learned potential, and not DFT, 10 runs (109 atoms): 230 to 916 s each on one shared H100.", "saddles from proposed paths, in r²SCAN at the searches' cutoff, in our DFT code, 5 runs (109 atoms): 133 to 207 s each on one H100.", "bands that could complete a lower chain, in r²SCAN at the searches' cutoff, in our DFT code, 5 runs (109 atoms): 30 to 74 s each on one H100.", "relaxations of the film with the guest taken out, in r²SCAN at the searches' cutoff, in our DFT code, 5 runs (108 atoms): 281 to 508 s each on 4 vCPUs (AMD EPYC 9755).", "single points in r²SCAN, with the search for lower states, in our DFT code, 15 runs (108 to 109 atoms): 96 to 1,179 s each on 8 vCPUs (AMD EPYC 9755).", "single points in r²SCAN, then r²SCAN+rVV10, then PBEsol, with the search for lower states, in our DFT code, 10 runs (109 atoms): 157 to 243 s each on 8 vCPUs (AMD EPYC 9755).", "single points in HSE06, then DD-PBE0, with the search for lower states, in our DFT code, 10 runs (109 atoms): 17 to 29 s each on one H100."]}